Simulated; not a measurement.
{"formula": "Ca5ZnO6", "space_group": "C2/m", "property": "point defect", "of": {"defect": "Li on Zn's site"}, "method": {"name": "DD-RSH-CAM supercell at one k-point, with the atoms held where r²SCAN left them after a search in PBEsol, and corrected for its size", "program": "VASP 6.6.1, with our DFT code for the band gap and the permittivities, and pydefect 0.10.1 for the correction", "known_error": "Four deep acceptors' levels were 0.4 to 1.2 eV deeper than measured."}, "notes": ["Charges from +3 to −1 were calculated, in a supercell of 72 atoms whose images lie 10.0 Å apart. There, at one mean-value k-point, away from Γ, VASP relaxed 13 defect structures with PBEsol, and then, with r²SCAN, the best at each charge that the defect held. A relaxation stops, often at its first step in the second functional, once it is predicted to gain under 4 meV more in the first or 8 meV in the second, and that gain is counted. One that runs out of steps may have up to 50 meV left. The size correction (after Kumagai and Oba) uses a static permittivity of 27 to 72 by axis.", "This Li has no valence electron left to give once the defect's charge is −1, so at +1 the further holes are on the host's atoms. Only the nearest neighbours are listed, so longer bonds may be left out.", "The remaining notes are on the crystal's structure and ground state.", "The gap in r²SCAN is typically 20 to 30% too narrow, by our tests."], "caution": "Some of these results are doubtful; see the notes after them.", "values": {"host_band_gap_eV": 6.57, "stable_charges": [1, 0, -1], "further_charges_may_be_stable": true, "transition_levels": [{"charges": "+1/0", "above_valence_band_eV": 1.12, "below_conduction_band_eV": 5.45}, {"charges": "0/-1", "above_valence_band_eV": 1.63, "below_conduction_band_eV": 4.94}]}, "structure": {"cell": {"a": 5.769, "b": 10.009, "c": 5.758, "beta": 109.37}, "sites": [["Ca", "2a", 0, 0, 0], ["Ca", "4g", 0, 0.3361, 0], ["Ca", "4h", 0, 0.1672, 0.5], ["Zn", "2d", 0, 0.5, 0.5], ["O", "4i", 0.2589, 0, 0.7417], ["O", "8j", 0.2444, 0.3381, 0.7465]], "relaxed_in": "r²SCAN", "starting_structure": "a calculated one from the Alexandria database"}, "ground_state": {"method": "r²SCAN", "program": "our DFT code", "energy_above_hull_meV_per_atom": 58, "magnetic_order": "none"}, "notes_on_the_results": {"notes": ["VASP then ran DD-RSH-CAM on three of the defect's structures and on the perfect cell, with the atoms held. Those are the states that were stable in r²SCAN or might become so, and the hybrid hasn't tested any other charge. The valence-band top is the perfect cell's highest level, moved by r²SCAN's step from its k-point to the true top, and the gap of 6.6 eV is DD-RSH-CAM's by our DFT code. DD-RSH-CAM's share of exact exchange falls from 100% at short range to 27% at long range, which is the inverse of the crystal's electronic permittivity, and is half way between at 0.3 Å.", "As the Fermi level rises through the gap, the defect's charge goes from +1 to 0, then −1. (+1/0) lies 1.12 eV above the valence-band top and 5.45 eV below the conduction-band bottom. (0/−1) lies 1.63 eV above the valence-band top and 4.94 eV below the conduction-band bottom.", "Counting from the valence-band top, the study from r²SCAN's energies, in HSE06's gap of 5.1 eV, has (0/−1) at 0.84 eV. That puts (0/−1) 4.30 eV below HSE06's conduction-band bottom. That study's energy at a charge of 0 isn't plain r²SCAN's, whose self-interaction tends to spread a carrier. The trapped hole's energy is taken from its orbital, as calculated in the same structure without that carrier.", "At a charge of −1, it has 6 O at 2.37 to 2.41 Å, where Zn had 6 O at 2.27 to 2.30 Å. At a charge of 0, with one unpaired electron and 84% of the atoms' spin on one O, it has 5 O at 2.04 to 2.42 Å, where Zn had 6 O at 2.27 to 2.30 Å (of which 1 O is now 2.76 Å away), and lies 0.3 Å off the site. At a charge of +1, it has 4 O at 1.99 to 2.16 Å, where Zn had 6 O at 2.27 to 2.30 Å (of which 2 O are now 2.52 to 2.56 Å away), and lies 0.4 Å off the site, and 2 O atoms have moved 0.8 to 0.9 Å towards the defect's site, and two O have formed a bond of 1.54 Å.", "At a charge of +1, DD-RSH-CAM leaves a force of 0.9 eV/Å, net of any in the perfect cell, on an atom, so that state might gain up to some tenths of an eV by relaxing. With self-interaction taken out, the study in r²SCAN traps a hole 0.84 eV from the valence-band top, at a charge of 0. Methods can differ by half an eV or more on such a carrier, even on one structure.", "No starting structure put a second hole into the first one's distortion, so a state with two may lie lower than any here, which would deepen its level or add one.", "In the study in r²SCAN, the last hole at a charge of +1 is bound hardly more deeply, if at all, than one that traps itself in the perfect crystal, which gains 0.58 eV with its self-interaction avoided. So it may belong or pass to the host, and that charge may not be stable. In our tests on nine oxides of Zn, Cd or main-group metals, DD-RSH-CAM's gap was always wider than the measured one, by 0.7 eV on average. So this gap may be too wide, and levels may lie nearer one edge or both than is given."]}, "run_times": {"this_property": ["Our DFT code, r²SCAN DFPT permittivity and Born charges with their ground state (12 atoms, 4×4×4 k-mesh, further k-points of its own for the field's response): 17 s on 16 vCPUs (AMD EPYC).", "Our DFT code, RPA@r²SCAN dielectric matrix at one q-point with its ground state (12 atoms, 5 k-points, 654 empty bands, 150 eV screening cutoff): 7 s on 16 vCPUs (AMD EPYC).", "Our DFT code, DD-RSH-CAM single point (12 atoms, 36 k-points): 29 s on 16 vCPUs (AMD EPYC).", "Our DFT code, DD-RSH-CAM's screened stand-in single point with band energies (12 atoms, 36 k-points, bands at 4 k-points): 54 s on 16 vCPUs (AMD EPYC).", "Our DFT code, r²SCAN single point (12 atoms, 4×4×4 k-mesh): 4 s on 4 vCPUs (AMD EPYC 9R45).", "Our DFT code, HSE06 single point with band energies (12 atoms, 36 k-points, bands at 4 k-points): 48 s on 16 vCPUs (AMD EPYC).", "Our DFT code, r²SCAN single point with band energies (12 atoms, 5×5×5 k-mesh, bands at 4 k-points): 12 s on 4 vCPUs (AMD EPYC).", "Our DFT code, r²SCAN DFPT Γ-point phonons, permittivity and Born charges with their ground state (12 atoms, 4×4×4 k-mesh, further k-points of its own for the field's response): 31 s on 16 vCPUs (AMD EPYC).", "pydefect, finite-size charge corrections, 20 runs: 2 to 4 s each on 4 vCPUs, summing to 51 s.", "Its runs, timed or not, include those on the perfect crystal, and the semilocal search for the defect's structures."]}}